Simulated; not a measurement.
{"formula": "InAlS2", "space_group": "C2/c", "property": "relaxed structure and formation energy", "method": {"name": "r²SCAN+rVV10", "program": "dft"}, "notes": ["A learned potential took the relaxation's first steps, and DFT finished it. No distortion of lower symmetry was looked for, except any that an order of spins or orbitals brings, so the crystal may be unstable against one.", "The hull is built from a list of measured and predicted phases of these elements, in the same method. Most of those were relaxed by a learned potential and then loosely by DFT, which in a few left the potential's cell as it was.", "The formation energy is relative to fcc In, fcc Al and orthorhombic S₈."], "caution": "Some of these results are doubtful; see the notes after them.", "values": {"formation_energy_eV_per_atom": -0.947, "energy_above_hull_meV_per_atom": 62, "cohesive_energy_eV_per_atom": 4.08, "band_gap_eV": 0.66, "gap_is_direct": false, "least_direct_gap_eV": 0.91, "density_g_per_cm3": 3.6, "volume_Å3_per_atom": 23.77, "magnetic_order": "none", "dimensions_of_bonding": 3, "is_polar": false, "nearest_neighbours_Å": {"Al–S": 2.25, "In–S": 2.94}, "neighbours": {"In": "4 S (2 at 2.94 and 2 at 3.18 Å) and 2 In at 3.14 Å [InS₄, all to one side, with angles of 72, 78, 89 and 156°; 2 more S at 3.65 Å]", "Al": "4 S (2 at 2.25 and 2 at 2.27 Å) [AlS₄ tetrahedron, angles 99 to 119°]", "S": "2 Al at 2.25 and 2.27 Å (81° apart) and 2 In at 2.94 and 3.18 Å"}, "shortest_distances_of_other_pairs_Å": {"Al–Al": 2.94, "In–Al": 3.6}, "lowest_mixture_of_other_formulas": [{"formula": "Al2S3", "space_group": "I4_1/amd", "share_of_atoms": 0.625, "formation_energy_eV_per_atom": -1.26, "structure_is_from": "the Materials Project"}, {"formula": "InS", "space_group": "Pnnm", "share_of_atoms": 0.25, "formation_energy_eV_per_atom": -0.706, "structure_is_from": "the Materials Project"}, {"formula": "In", "share_of_atoms": 0.125}], "energy_above_that_mixture_meV_per_atom": 17}, "structure": {"cell": {"a": 9.876, "b": 8.133, "c": 5.87, "beta": 126.24}, "sites": [["In", "4e", 0, 0.0687, 0.25], ["Al", "4e", 0, 0.5109, 0.25], ["S", "8f", 0.1513, 0.3492, 0.64]], "relaxed_in": "r²SCAN+rVV10", "before_relaxation": {"source": "a calculated one from the Alexandria database", "space_group": "P-1", "cell": {"a": 5.914, "b": 6.515, "c": 6.645, "alpha": 80.86, "beta": 64.75, "gamma": 63.65}, "sites": [["In", "2i", 0.2416, 0.4269, 0.0937], ["Al", "2i", 0.2527, 0.9892, 0.5076], ["S", "2i", 0.1342, 0.7043, 0.4988], ["S", "2i", 0.3685, 0.0031, 0.7882]]}}, "notes_on_the_results": {"notes": ["With a gap as narrow as this crystal's, r²SCAN+rVV10 can put the wrong valley lowest, as it does in Ge.", "The crystal's relaxation began in space group P-1 with 8 atoms in the primitive cell, and ended within 0.03 Å of the higher symmetry of space group C2/c.", "Through its 4 S, In shares edges with 2 In and 1 Al, and corners with 6 Al. Through its 4 S, Al shares edges with 1 In and 2 Al, and corners with 6 In.", "The crystal lies 62 meV per atom above another structure of this formula, one from OQMD in space group I4/mcm. That structure has a formation energy of −1.009 eV per atom and 22.3 Å³ per atom, and is listed with 8 atoms in its primitive cell. On its own mesh of k-points, that structure's gap is zero in r²SCAN+rVV10.", "No moments survive from a start with parallel spins.", "The band gap is indirect, from a point near k = (0.39, 0, −0.35) to the zone-boundary point k = (0, 1, 0). The least direct gap lies at a point near k = (0, 0.92, 0). Here k is in the reciprocal axes of the conventional cell.", "At its size, the gap in r²SCAN+rVV10 is typically 20 to 40% too narrow, by our tests, and can be under half the real one."], "on_the_method": {"known_error": "On compounds with a large volume per atom in our tests, it missed measured formation enthalpies by 0.06 eV per atom and volumes by 1.7% on average. Its competing phases and elements may have used any of our builds. Put on one zero, their energies agreed within 0.13 meV per atom in nine of ten, but about one magnetic run in fifty ended in another state."}}, "run_times": {"relaxation_and_ground_state": ["The learned potential PET-MAD, first guess at the structure, which DFT may not use (8 atoms): 12 s on 4 vCPUs (AMD EPYC).", "r²SCAN+rVV10 single point (8 atoms, 4×4×4 k-mesh, spin-polarised): 13 s on 4 vCPUs (AMD EPYC).", "r²SCAN+rVV10 relaxation, 3 runs (8 atoms): from 7 s (120 k-points, 2 steps) to 22 s (252 k-points, 6 steps) on 16 vCPUs (AMD EPYC), summing to 42 s.", "r²SCAN+rVV10 single point with band energies, 3 runs (8 atoms, 150 k-points): from 7 s (bands at 45 k-points) to 12 s (bands at 422 k-points) on 16 vCPUs (AMD EPYC), summing to 27 s.", "Together these used 20 vCPU-minutes."]}}